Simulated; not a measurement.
{"formula": "Ca3Zr2TaN6", "space_group": "C2/m", "property": "plasma frequency and Fermi velocity", "method": {"name": "r²SCAN", "program": "The DFT code and BoltzTraP2 26.3.1", "known_error": "In our tests on 28 metals, its plasma frequencies missed the measured ones by 13% in the median and were mostly too high, most of all in the magnets Fe and FeSn, at 1.7 and 2.6 times the measured."}, "notes": ["BoltzTraP2 interpolated the bands from 433 irreducible k-points. The sums over the Fermi surface are at 300 K, without spin–orbit coupling. The plasma frequency is Drude's, unscreened. All electrons are taken to have one mean free path λ, which isn't calculated. Correlations that make electrons heavier are left out."], "structure": {"cell": {"a": 5.644, "b": 9.773, "c": 5.879, "beta": 108.7}, "sites": [["Ca", "2a", 0, 0, 0], ["Ca", "4g", 0, 0.3331, 0], ["Zr", "4h", 0, 0.1666, 0.5], ["Ta", "2d", 0, 0.5, 0.5], ["N", "4i", 0.2495, 0, 0.7129], ["N", "8j", 0.2317, 0.3393, 0.7131]], "relaxed_in": "r²SCAN", "starting_structure": "a calculated one from the Alexandria database"}, "values": {"plasma_frequency_eV": 3.65, "rms_fermi_velocity_1e5_m_per_s": 6.51, "resistivity_times_mean_free_path_1e-16_ohm_m2": 24.4, "lowest_plasma_frequency_eV": 3.51, "highest_plasma_frequency_eV": 3.84, "resistivity_times_mean_free_path_along_best_axis_1e-16_ohm_m2": 22.1, "resistivity_times_mean_free_path_along_worst_axis_1e-16_ohm_m2": 26.3}, "ground_state": {"method": "r²SCAN", "program": "dft", "energy_above_hull_meV_per_atom": 0, "magnetic_order": "none"}, "notes_on_the_results": {"notes": ["The plasma frequency is 3.84 eV at 5° from the normal to the bc plane, 3.59 along b and 3.51 at 5° from c, with a root mean square of 3.65. On their own k-mesh, these sums have 0.15 states per eV and atom at the Fermi level.", "The resistivity times λ is 22.1 × 10⁻¹⁶ Ω m² at 6° from the normal to the bc plane, 25.1 along b and 26.3 at 6° from c, with a harmonic mean of 24.4.", "The remaining notes are on the crystal's structure and ground state.", "The ground state's Fermi level lies about 1.1 eV above a gap of about 0.7 eV, with 1 electron between them for every 12 atoms."]}, "run_times": {"this_property": ["r²SCAN single point with band energies, 3 runs (12 atoms, 288 k-points): from 13 s (bands at 150 k-points) to 24 s (bands at 433 k-points) on 16 vCPUs (AMD EPYC), summing to 55 s.", "BoltzTraP2, band interpolation and Boltzmann transport, 2 runs (12 atoms, 3 bands): 3 s (150 irreducible k-points) and 4 s (433 irreducible k-points) on 4 vCPUs (AMD EPYC).", "Together these used 15 vCPU-minutes."]}}